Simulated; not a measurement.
{"formula": "CuN3", "space_group": "I4_1/amd", "property": "relaxed structure and ground state", "method": {"name": "revPBE", "program": "dft", "in_general": "The crystal is relaxed with density functional theory in a plane-wave PAW code, using revPBE, a GGA functional, with spin. DFT starts from a learned potential's guess (PET-MAD or PET-OMat) where that lies near the starting structure, and from the starting structure too where the guess goes far. A few collinear magnetic orders are tried wherever a moment survives, and the relaxation keeps the starting symmetry unless such an order lowers it. All this is at 0 K, for perfectly ordered crystals, without zero-point energy, spin–orbit coupling, a Hubbard U or long-range dispersion forces."}, "caution": "Some of these results are doubtful; see the notes after them.", "structure": {"origin_choice": 2, "cell": {"a": 13.451, "c": 5.818}, "sites": [["Cu", "8c", 0, 0, 0], ["N", "8d", 0, 0, 0.5], ["N", "16h", 0, 0.0256, 0.6936]], "relaxed_in": "revPBE", "starting_structure": "a measured one from the Crystallography Open Database", "before_relaxation": {"space_group": "I4_1/a", "origin_choice": 2, "cell": {"a": 8.653, "c": 5.594}, "sites": [["Cu", "8c", 0, 0, 0], ["N", "8d", 0, 0, 0.5], ["N", "16f", 0.077, 0.077, 0.375]]}}, "values": {"volume_Å3_per_atom": 32.89, "density_g_per_cm3": 1.33, "formation_energy_eV_per_atom": 0.65, "band_gap_eV": 2.61, "least_direct_gap_eV": 2.61, "magnetic_order": "none"}, "measured": ["The calculation began from the structure of COD 2310148 (Wilsdorf, Acta Crystallographica, 1948, doi:10.1107/S0365110X48000314)."], "notes_on_the_results": {"notes": ["Relaxed CuN₃: space group I4_1/amd, 16 atoms in the primitive cell, 32.89 Å³ per atom, 1.33 g/cm³", "The crystal began in space group I4_1/a with 16 atoms in the primitive cell, and ended within 0.03 Å of this higher symmetry.", "Neighbours: Cu has 2 N at 1.82 Å (180° apart). N1 has 2 N at 1.18 Å (180° apart). N2 has 1 N at 1.18 Å and 1 Cu at 1.82 Å (N–N–Cu 152°).", "The strongest bonds, judged by their lengths, form chains, and the shortest contact between those is Cu–N at 4.53 Å.", "DFT ends in this structure from a learned potential's guess. From the starting structure it ends in a similar one, which isn't clearly lower.", "Formation energy: 0.650 eV per atom, from fcc Cu (space group Fm-3m) and N₂ molecules.", "Magnetism: no moments survive from a start with parallel spins.", "Band gap (revPBE): 2.61 eV, direct, at Γ."]}, "run_times": {"this_calculation": ["The learned potential PET-MAD, first guess at the structure, which DFT may not use (16 atoms): 13 s on 4 vCPUs (Intel Xeon).", "revPBE single point, 2 runs (16 atoms, 45 k-points, spin-polarised): 6 s each on 4 vCPUs (AMD EPYC).", "revPBE relaxation, unconverged (16 atoms, 45 k-points, 30 steps): 98 s on 4 vCPUs (AMD EPYC).", "revPBE relaxation, 6 runs (16 atoms): from 8 s (12 k-points, 2 steps) to 1.7 min (24 k-points, 19 steps) on 4 vCPUs (AMD EPYC), summing to 4.3 min.", "revPBE relaxation, 2 runs (16 atoms, 81 k-points, 2 steps): 6 to 14 s each on 16 vCPUs.", "revPBE single point with band energies, 2 runs (16 atoms, 24 k-points): 4 s (bands at 3 k-points) and 11 s (bands at 37 k-points) on 4 vCPUs (AMD EPYC).", "Together these used 32 vCPU-minutes."]}}